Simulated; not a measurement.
{"formula": "Sr2FeZrO6", "space_group": "P4/mmm", "property": "orbital make-up of the electronic states", "method": {"name": "r²SCAN+U (U = 2.5 eV on Fe), with Löwdin's projections of the states", "program": "our DFT code", "known_error": "In our tests on eleven compounds of Cr to Ni, VASP's U, which acts on other orbitals than our DFT code's, gave the d states 1 to 9 points more of the valence edge, in one made the lowest empty state another band's, and moved the d states' centre up by up to 0.4 eV and the anion's p down by up to 0.6 in the five where those were compared, while another choice of orbitals often changes a share by 10 to 60% of itself."}, "notes": ["Our DFT code projects the states on free atoms' orbitals, made orthogonal by Löwdin's method, and our own script averages over energy, so counts and shares are approximate.", "A shell's centre is the mean energy of the middle 80% of its filled states, over all its element's atoms, and its marks are the means around their 10% and 90% points. Its count includes its share of the bonds, so a formally empty shell has one too.", "What a shell has below the lowest energy that is counted, as in the 2s bands of N, O and F, is left out, so its count can be short.", "Energies are from the Fermi level, and states are counted down to −12 eV. A shell may have gaps between its marks, so its centre is a mean and needn't be a level. Weight in a distant band can pull a mark far out, and the centre too.", "The U lowers the filled states of the shell that it acts on and raises the empty ones, so these figures depend on its size.", "Densities of states are of both spins, and are converged to about 5%, except beside narrow peaks and in dips. Those at the Fermi level are averaged over about 0.1 eV, so beside a steep edge they take in its tail.", "The rest of the states lies in shells that aren't named, such as most elements' outer s, or in no orbital, as between the atoms. Most metals' empty p shells aren't projected on, so their neighbours' counts and shares take in part of that weight.", "The empty d shell of Sr is projected on for the shares, and not for the counts.", "The d shell of Sr is wide enough to take in part of the neighbours' states, so its weight at the Fermi level can be too high.", "The remaining notes are on the crystal's structure and ground state.", "r²SCAN+U can choose the wrong magnetic order, or give one to a crystal that really has none."], "caution": "The crystal's structure or ground state is in some doubt; see the notes after the results.", "values": {"filled_shells": {"Fe 3d": {"electrons_per_atom": 5.6, "centre_eV": -6.27, "lower_mark_eV": -7.3, "upper_mark_eV": -2.7}, "Zr 4d": {"electrons_per_atom": 1.8, "centre_eV": -3.74, "lower_mark_eV": -4.9, "upper_mark_eV": -2.3}, "O 2p": {"electrons_per_atom": 5.1, "centre_eV": -2.6, "lower_mark_eV": -4.7, "upper_mark_eV": -1.1}}, "states_at_the_fermi_level_per_eV_per_atom": 0.062, "mean_states_per_eV_per_atom_in_ranges_from_the_fermi_level": {"−1.5 to 0 eV": 0.49, "−0.3 to 0 eV": 0.059, "0 to 0.3 eV": 0.072, "0 to 1.5 eV": 0.085}, "shares_at_the_fermi_level_percent": {"O 2p": 72, "Fe 3d": 21, "Zr 4d": 2, "the rest": 5}, "states_at_the_fermi_level_per_eV_per_atom_of_its_element": {"Sr 4d": 0.001, "Fe 3d": 0.13, "Zr 4d": 0.011, "O 2p": 0.074}}, "structure": {"cell": {"a": 4.054, "c": 7.864}, "sites": [["Sr", "2g", 0, 0, 0.2309], ["Fe", "1c", 0.5, 0.5, 0], ["Zr", "1d", 0.5, 0.5, 0.5], ["O", "2e", 0, 0.5, 0.5], ["O", "2f", 0, 0.5, 0], ["O", "2h", 0.5, 0.5, 0.2343]], "relaxed_in": "r²SCAN+U (U = 2.5 eV on Fe)", "starting_structure": "a calculated one from the Alexandria database"}, "ground_state": {"method": "r²SCAN+U", "program": "our DFT code", "energy_above_hull_meV_per_atom": 52, "magnetic_order": "ferromagnetic"}, "notes_on_the_results": {"notes": ["Within 1.5 eV of the Fermi level the density of states, per eV and atom and averaged over about 0.1 eV, is highest (1.16) at the lower end of that range. Within 1.5 eV of the Fermi level it is lowest (0.051) at +1.25 eV.", "The remaining notes are on the crystal's structure and ground state.", "The Fe ions lie on a symmetry axis and, by a rough count from the net moment, may have their d level partly filled, and no run started from a Jahn–Teller distortion that alternates from ion to ion. So r²SCAN+U could have missed a gap that needs such a distortion, or an order of the orbitals or charges.", "The electrons with a U may settle in several states, and this is the lowest that a search found in this cell.", "The crystal comes out as a metal with its U, which suits insulators: a U favours moments, and an order of charges or orbitals that would open a gap can be missed."]}, "run_times": {"this_property": ["Our DFT code, r²SCAN+U single point with density of states, 2 runs (10 atoms, 405 k-points, 2,304-point k-mesh for the density of states, spin-polarised): 43 to 44 s each on 16 vCPUs (Intel Xeon).", "Of these, the runs added for the analysis of the shells (methods run: r²SCAN+U) used 11 vCPU-minutes.", "Of these, the runs added for the analysis of the Fermi level (methods run: r²SCAN+U) used 12 vCPU-minutes.", "A calculation may also rest on runs that weren't added for it."]}}